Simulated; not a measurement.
{"formula": "InTaO4", "space_group": "P2/c", "property": "a first look at the mean thermal expansion and, from orthorhombic up, each axis's", "method": {"name": "quasi-harmonic phonons in a learned potential, starting from the crystal as relaxed in r²SCAN", "program": "the learned potential PET-OMat", "settings": {"potential": "PET-OMat"}, "run_in": "PET-OMat", "by_quantity": ["bulk modulus: PET-OMat, Reuss's bound at 300 K, on a structure that the potential relaxed and DFT didn't", "Grüneisen parameter: PET-OMat, quasi-harmonic to first order, on a structure that the potential relaxed and DFT didn't, at 300 K", "heat capacity: PET-OMat, quasi-harmonic to first order, at constant pressure, on a structure that the potential relaxed and DFT didn't, at 300 K", "linear thermal expansion: PET-OMat, quasi-harmonic to first order, on a structure that the potential relaxed and DFT didn't, at 300 K; a mean over directions", "mean linear thermal expansion: PET-OMat, quasi-harmonic to first order, on a structure that the potential relaxed and DFT didn't; a mean over directions"], "in_general": "The potential, not DFT, relaxes the crystal, whose phonons are calculated with it pulled and pushed. Grüneisen's relation gives the expansion, at the volume of 0 K. A potential's phonons can change erratically with strain. Which axis expands most is often wrong. The potential gives the forces and stresses. Our own scripts relax the crystal and take its compliance and force constants by finite differences, phonopy interpolates those, and the scripts sum over the modes.", "caveats": ["This first-order formula was chosen here over the full quasi-harmonic one because it matched measured expansions better, and this crystal may have been among those compared."]}, "structure": {"cell": {"a": 4.843, "b": 5.799, "c": 5.168, "beta": 91.31}, "sites": [["In", "2e", 0, 0.1772, 0.25], ["Ta", "2f", 0.5, 0.6733, 0.25], ["O", "4g", 0.2404, 0.1202, 0.5994], ["O", "4g", 0.2856, 0.3969, 0.0633]], "relaxed_in": "r²SCAN", "starting_structure": "a measured one from the Crystallography Open Database"}, "values": {"mean_linear_thermal_expansion_at_300_K_by_a_learned_potential_in_10⁻⁶/K": 4.4, "mean_linear_thermal_expansion_from_300_to_1000_K_by_a_learned_potential_in_10⁻⁶/K": 5.6, "mean_Grüneisen_parameter_at_300_K_by_a_learned_potential": 0.84, "thermal_pressure_coefficient_at_300_K_by_a_learned_potential_in_MPa/K": 2.15, "Reuss_bulk_modulus_at_300_K_by_a_learned_potential_in_GPa": "162.0 (and 166.5 at 0 K without vibrations)", "heat_capacity_at_constant_pressure_at_300_K_by_a_learned_potential_in_J/(K·mol_of_atoms)": 19.4, "thermal_expansion_along_a_at_300_K_by_a_learned_potential_in_10⁻⁶/K": null, "thermal_expansion_along_b_at_300_K_by_a_learned_potential_in_10⁻⁶/K": null, "thermal_expansion_along_c_at_300_K_by_a_learned_potential_in_10⁻⁶/K": null}, "notes_on_the_results": {"notes": ["Thermal expansion, quasi-harmonic to first order, in the learned potential PET-OMat, which learned PBE. The potential itself relaxed the crystal, to 12.52 Å³ per atom, and every value here is for that structure, which DFT didn't relax. The phonons are on a dense mesh, with the crystal pulled and pushed a little. This tool gives the axes only where the symmetry is clearly orthorhombic or higher. It leaves out electrons, spins, defects, melting and other changes of phase, and any anharmonicity beyond the modes' shift with strain.", "At 300 K the mean linear coefficient is 4.4 × 10⁻⁶/K. The mean coefficient is 1.4 at 100 K, 3.2 at 200 K, 5.0 at 400 K, 5.4 at 500 K, 5.8 at 700 K, 6.0 at 1000 K and 6.1 at 1300 K, and averages 5.6 from 300 to 1000 K. The modes and the stiffness are kept as at 0 K, so a real crystal's coefficient usually rises further when hot.", "At 300 K the coefficient is the mean Grüneisen parameter, 0.84, times the heat capacity, 2.55 J/(K cm³), over three times the bulk modulus, 163.2 GPa by Reuss's bound, all at the volume that zero-point motion gives at 0 K. The first two multiply to the thermal pressure coefficient, by which the pressure rises at fixed volume: 2.15 MPa/K.", "The lowest third of the modes, at 138 cm⁻¹ on average and with 43% of their kinetic energy on In, have a Grüneisen parameter of 0.69, and add 1.5 × 10⁻⁶/K to the mean coefficient. For the middle third (314 cm⁻¹, 86% on O) those are 0.59 and 1.1, and for the highest (588 cm⁻¹, 97% on O) 1.50 and 1.8.", "Zero-point motion changes the static crystal's volume by +0.56%, and warming to 300 K by a further +0.20%. That takes the bulk modulus from the static crystal's 166.5 GPa to 162.0. The heat capacity at 300 K is 19.4 J/(K·mol of atoms) at constant volume, and 19.4 at constant pressure."]}, "run_times": {"this_calculation": ["The learned potential PET-OMat, relaxation (12 atoms): 9 s on 4 vCPUs (AMD EPYC).", "The learned potential PET-OMat, relaxation, and quasi-harmonic phonons in supercells (12-atom unit cell): 60 s on 4 vCPUs (AMD EPYC).", "Together these used 4.6 vCPU-minutes."]}}